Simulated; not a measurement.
{"formula": "Ca6Al2Bi", "space_group": "Immm", "property": "electric field gradients and quadrupole couplings", "method": {"name": "r²SCAN", "program": "dft", "known_error": "In our tests on 74 crystals, 83 quadrupole couplings of various elements lay typically 10% from the measured ones, and within 25% four times in five, though small ones can be far off."}, "notes": ["The gradients are for atoms at rest. Vzz is the tensor's principal value of largest size. A coupling is the size of eQVzz/h, for the isotope's tabulated quadrupole moment Q (Stone, IAEA, INDC(NDS)-0833, 2021, and for Bi arXiv:2503.19488). A site's number counts its element's sites in the structure's order. The gradients are calculated with harder PAW data than usual, which can change the gradients at elements other than Bi by about a tenth.", "Spin–orbit coupling is left out, which can move the gradients at and beside Bi. In our tests it moved some heavy elements' by next to nothing, and Bi's in Bi₂Se₃ by over half."], "caution": "Some of these results are doubtful; see the notes after them.", "values": {"sites": {"Ca1": {"Vzz_1e21_V_per_m2": 1.04, "asymmetry": 0.45, "isotope": "43Ca", "quadrupole_coupling_size_MHz": 1.03, "highest_NQR_line_MHz": 0.215}, "Ca2": {"Vzz_1e21_V_per_m2": -0.7, "asymmetry": 0.45, "isotope": "43Ca", "quadrupole_coupling_size_MHz": 0.69, "highest_NQR_line_MHz": 0.145}, "Ca3": {"Vzz_1e21_V_per_m2": -3.25, "asymmetry": 0.48, "isotope": "43Ca", "quadrupole_coupling_size_MHz": 3.21, "highest_NQR_line_MHz": 0.671}, "Al1": {"Vzz_1e21_V_per_m2": 2.49, "asymmetry": 0.21, "isotope": "27Al", "quadrupole_coupling_size_MHz": 8.84, "highest_NQR_line_MHz": 2.63}, "Al2": {"Vzz_1e21_V_per_m2": -2.53, "asymmetry": 0.35, "isotope": "27Al", "quadrupole_coupling_size_MHz": 8.97, "highest_NQR_line_MHz": 2.63}, "Bi1": {"Vzz_1e21_V_per_m2": -6.75, "asymmetry": 0.31, "Vzz_axis": "along a", "isotope": "209Bi", "quadrupole_coupling_size_MHz": 68.9, "highest_NQR_line_MHz": 11.4}, "Bi2": {"Vzz_1e21_V_per_m2": -23.8, "asymmetry": 0.0, "Vzz_axis": "along a", "isotope": "209Bi", "quadrupole_coupling_size_MHz": 243, "highest_NQR_line_MHz": 40.6}}}, "structure": {"cell": {"a": 10.124, "b": 10.228, "c": 11.329}, "sites": [["Ca", "8l", 0, 0.2895, 0.2413], ["Ca", "8m", 0.2031, 0, 0.1737], ["Ca", "8n", 0.2713, 0.3152, 0], ["Al", "4g", 0, 0.1364, 0], ["Al", "4i", 0, 0, 0.3868], ["Bi", "2b", 0, 0.5, 0.5], ["Bi", "2d", 0.5, 0, 0.5]], "relaxed_in": "r²SCAN", "starting_structure": "a calculated one from the Alexandria database"}, "ground_state": {"method": "r²SCAN", "program": "dft", "energy_above_hull_meV_per_atom": 77, "magnetic_order": "none", "kind_of_order_is_decided_in_this_method": false}, "notes_on_the_results": {"notes": ["At Bi2, a coarser mesh of k-points changes the gradient by 6%.", "By Löwdin's projections, Bi1's p orbital along the axis of Vzz holds 1.40 electrons, and the two across it 1.39 each on average; Bi2's p orbital along the axis of Vzz holds 1.42 electrons, and the two across it 1.30 each on average. These counts move charge from anions to cations, so they compare only between sites with like neighbours, and to about 0.03 electron. In our tests an imbalance of under 0.2 electron followed the gradient poorly.", "At Ca1, Ca2, Ca3, Al1 and Al2, a coarser mesh of k-points may change the gradient by up to a quarter, or by 0.04 × 10²¹ V/m² where it is small.", "The remaining notes are on the crystal's structure and ground state.", "The magnetic order is undecided, since the lowest states are too close to rank with confidence."]}, "run_times": {"this_property": ["r²SCAN single point with electric field gradients, 2 runs (18 atoms, 800 eV cutoff): 23 s (192 k-points) and 61 s (7×7×7 k-mesh) on 16 vCPUs (AMD EPYC).", "r²SCAN single point (18 atoms, 192 k-points): 22 s on 16 vCPUs (AMD EPYC).", "Together these used 28 vCPU-minutes."]}}